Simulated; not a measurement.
{"formula": "PrRhC2", "space_group": "Amm2", "property": "Bader charges", "method": {"name": "r²SCAN, with Bader's analysis of the density", "program": "our DFT code", "known_error": "In our tests on ten compounds of lanthanides with 4f in the core, our DFT code's charge on the lanthanide was 0.03 to 0.08 e higher than VASP's, and no other element's differed by more."}, "notes": ["A Bader charge is not an oxidation state: in a salt it's usually smaller, and in an alloy it also counts how the atoms share the space.", "Our own script averages the atoms' charges, and gives any maximum of the density on a bond between two like atoms of a non-metal or metalloid to those atoms.", "Electrons between the atoms, as in an electride, count as an atom's unless the density has a maximum there.", "The remaining notes are on the crystal's structure and ground state.", "The crystal lies 11 meV per atom above another structure of this formula, one built by analogy with a form of PrCoC₂, in space group Cc.", "A real form can lie above another if it is made at high pressure or temperature. DFT can also misrank two forms, as r²SCAN puts rutile above anatase, and hcp Co above bcc.", "Pr is calculated as trivalent, with its 4f electrons held in the core, so their moment and levels are left out. Its PAW file is pslibrary's, regenerated with an added f projector that was set by agreement with VASP."], "structure": {"cell": {"a": 3.773, "b": 4.704, "c": 6.621}, "sites": [["Pr", "2a", 0, 0, 0], ["Rh", "2b", 0.5, 0, 0.3767], ["C", "4e", 0.5, 0.1427, 0.6853]], "relaxed_in": "r²SCAN", "starting_structure": "a calculated one from the Materials Project"}, "values": {"mean_charges_e": {"Pr": 1.8, "Rh": -0.23, "C": -0.79}, "mean_basin_volumes_Å3": {"Pr": 18.3, "Rh": 18.3, "C": 11.1}}, "ground_state": {"method": "r²SCAN", "program": "our DFT code", "energy_above_hull_meV_per_atom": 11, "magnetic_order_without_4f_moments": "none"}, "run_times": {"this_property": ["Our DFT code, r²SCAN single point with Bader charges (4 atoms, 3,584 k-points): 35 s on 4 vCPUs (AMD EPYC)."]}}